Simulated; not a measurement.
{"formula": "Pd3P2S8", "space_group": "P-3m1", "property": "an insulator's quasiparticle gap, as photoemission measures it", "method": {"name": "G₀W₀, starting from the crystal as relaxed in r²SCAN+rVV10", "program": "dft", "settings": {"start": "r²SCAN"}, "as_run": ["G₀W₀ from r²SCAN, by the DFT code, on the structure that r²SCAN+rVV10 relaxed in the DFT code, with the screening's full dependence on frequency and without spin–orbit coupling or phonons."], "by_quantity": ["band gap, least direct gap: G₀W₀ from r²SCAN"], "in_general": "One step of many-body perturbation theory corrects a starting functional's band edges for screened exchange and correlation. Excitons, phonons and spin–orbit coupling, which usually lower absorption edges, are left out. Started from r²SCAN it averaged 0.1 eV above 24 simple solids' measured gaps, and started from HSE06 0.3, scattering by 0.2. From r²SCAN, shallow filled d levels left gaps too narrow, by 1.4 eV in CuCl and 0.5 in ZnO, probably partly because our basis is incomplete. The DFT code calculates the quasiparticle levels. Our own scripts extrapolate them in plane waves and k-points, interpolate the corrections onto the crystal's denser bands, and for heavy atoms may estimate spin–orbit coupling from its effect in r²SCAN."}, "notes": ["G₀W₀ from r²SCAN, by the DFT code, on the structure that r²SCAN+rVV10 relaxed in the DFT code, with the screening's full dependence on frequency and without spin–orbit coupling or phonons."], "values": {"band_gap_by_G₀W₀_from_r²SCAN_in_eV": 2.64, "least_direct_gap_by_G₀W₀_from_r²SCAN_in_eV": 2.74, "excess_of_the_least_direct_gap_over_the_band_gap_by_G₀W₀_from_r²SCAN_in_eV": 0.1}, "structure": {"cell": {"a": 6.882, "c": 7.242}, "sites": [["Pd", "3e", 0.5, 0, 0], ["P", "2d", "1/3", "2/3", 0.3333], ["S", "2d", "1/3", "2/3", 0.5972], ["S", "6i", 0.1794, 0.8206, 0.1872]], "relaxed_in": "r²SCAN+rVV10", "starting_structure": "a measured one from the Crystallography Open Database"}, "notes_on_the_results": {"notes": ["Band gap by G₀W₀: 2.64 eV, indirect, from A to K. The least direct gap is 2.74 eV, at K.", "In r²SCAN without rVV10, G₀W₀'s two edge states lie 1.70 eV apart. With bare exact exchange in place of r²SCAN's exchange and correlation they would lie 9.1 eV apart, so screening takes back 6.5 eV. The quasiparticles' weights Z are 0.73 at the top and 0.74 at the bottom.", "Convergence: 18 k-points, with the screening and the empty bands cut off at 100 eV, give an unconverged 2.56 eV. Extrapolating the mesh, from 8 and 18 points, changes that by +0.01 eV. Extrapolating the basis, by runs with harder PAW files and cutoffs of up to 260 eV on a coarser mesh, and by a remainder that is fitted to higher cutoffs in small cells, changes it by +0.06 eV. The numerical error is about ±0.06 eV, mostly from the basis.", "Spin–orbit coupling narrows r²SCAN's gap by 0.07 eV, and with its effect on each edge G₀W₀ would give about 2.56 eV."], "on_the_method": {"caveats": ["The numerical error is about ±0.06 eV, mostly from the basis."], "uncertainty_of_the_calculation": {"band gap": "0.06 eV"}}}, "run_times": {"this_calculation": ["G₀W₀@r²SCAN quasiparticle energies with their ground state, 5 runs (13 atoms): from 14 s (2×2×2 k-mesh, 730 bands, 100 eV screening cutoff) to 56 s (6 k-points, 1,485 bands, 165 eV screening cutoff) on 4 vCPUs (AMD EPYC), summing to 2.1 min.", "G₀W₀@r²SCAN quasiparticle energies with their ground state (13 atoms, 6 k-points, 2,883 bands, 260 eV screening cutoff): 76 s on 16 vCPUs (AMD EPYC).", "r²SCAN+rVV10 single point with band energies (13 atoms, 48 k-points, bands at 3 k-points): 6 s on 4 vCPUs (AMD EPYC).", "r²SCAN single point, 2 runs (13 atoms): 10 s (48 k-points) and 12 s (144 k-points) on 4 vCPUs (AMD EPYC).", "r²SCAN single point with band energies, 2 runs (13 atoms, 48 k-points): 9 s (bands at 19 k-points) and 13 s (bands at 40 k-points) on 4 vCPUs (AMD EPYC).", "r²SCAN+SOC single point with band energies (13 atoms, 48 k-points, with a search for the band edges over many further k-points): 10 s on 16 vCPUs (AMD EPYC).", "Together these used 35 vCPU-minutes."]}}